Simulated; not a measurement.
{"formula": "Sc3PtGaAl2Ge2", "space_group": "Amm2", "property": "optical response and colour of a metal", "method": {"name": "r²SCAN", "program": "dft", "known_error": "In our tests on 21 metals, its reflectance near 633 nm missed the measured one by 4 percentage points in the median, but by 19 to 28 in copper, TiN and AuAl₂, and in an earlier test by 38 in VN."}, "notes": ["The spectrum is that of independent particles, without local fields or spin–orbit coupling. The free electrons' damping isn't calculated, but taken as 0.1 eV. The transitions between bands are smeared by 0.1 eV, and their lifetimes, which would smooth peaks and dips, are left out.", "A reflectance is a flat surface's at normal incidence, and the colour is that of its mirror reflection in daylight. They and ε are means over polarisations. The film is free-standing and has that mean ε, and the sunlight is AM1.5G. The sphere is far smaller than the wavelength, and a value for a range is a mean over photon energy. The dip is the lowest clear local minimum from 390 to 750 nm, and its place is only rough.", "The lowest plasmon is taken as the first energy at which ε₁ rises through zero with an ε₂ under 2, or under 5 if that zero is sharp. The strongest peak of energy loss can lie far higher. Over 8 eV ε₁ often grazes zero, so the plasmon can be many eV wide, and another zero could have counted. Its energy hasn't been tested against measurement."], "values": {"unscreened_plasma_energy_of_free_electrons_eV": 3.11, "least_unscreened_plasma_energy_over_polarisations_eV": 2.69, "polarisation_of_plasmon_and_onset": "along b", "lowest_plasmon_eV": 15.97, "interband_onset_eV": null, "reflectance_percent": {"450 nm": 50, "550 nm": 52, "633 nm": 49, "650 nm": 49}, "permittivity_at_633_nm": {"ε1": 11, "ε2": 21}, "dip_in_reflectance": {"wavelength_nm": 420, "reflectance_percent": 47}, "interband_ε2": {"0.5 eV": 25, "0.75 eV": 16, "1 eV": 17, "1.25 eV": 22, "1.5 eV": 20, "2 eV": 21, "3 eV": 16, "5 eV": 9.4}, "colour_CIELAB": {"L*": 77, "a*": -3, "b*": 1, "C*": 3}, "sunlight_absorbed_by_an_opaque_piece_percent": 50, "daylight_through_a_10_nm_film_percent": 20, "width_of_hyperbolic_range_eV": 0.0, "absorption_of_a_small_sphere_in_water_um2_per_um3": {"400 to 700 nm": 11, "700 to 1350 nm": 4.3}, "mean_interband_ε2_from_800_to_2500_nm": 19}, "structure": {"cell": {"a": 4.058, "b": 11.522, "c": 6.719}, "sites": [["Sc", "2a", 0, 0, 0], ["Sc", "4d", 0, 0.2067, 0.3711], ["Pt", "2a", 0, 0, 0.5879], ["Ga", "2b", 0.5, 0, 0.339], ["Al", "4e", 0.5, 0.1191, 0.701], ["Ge", "4e", 0.5, 0.1688, 0.0781]], "relaxed_in": "r²SCAN", "starting_structure": "a calculated one from the Open Quantum Materials Database"}, "ground_state": {"method": "r²SCAN", "program": "dft", "energy_above_hull_meV_per_atom": 5, "magnetic_order": "none"}, "notes_on_the_results": {"notes": ["The free electrons' plasma energy is 3.11 eV (2.7 along a, 3.4 along b and 3.2 along c). The plasmon is given for light polarised along b, where the crystal conducts best. That polarisation's ε₁ first rises through zero at 0.79 eV, but with an ε₂ of 15 that is too damped to count as a plasmon. The lowest zero that is sharp, or has little loss, is the plasmon at 15.97 eV.", "Up to 8 eV, the mean ε₂ of the transitions between bands has a local peak of 23 at 2.3 eV. For light polarised along b, the ε₂ of the transitions between bands is already over 1 at 0.3 eV, the lowest energy that is looked at, so no onset is given. A clear window, in which it stays under 1 just above the plasmon, is looked for only where the plasmon lies under 5 eV.", "The absorption of a small sphere of it in water has no strong, clear peak between 0.5 and 5 eV, but rises to 56 μm² per μm³ by 5 eV. The sphere's plasmon needs ε₁ near −3.5 and a small ε₂.", "From 3.58 eV to 4.02 eV, ε₁ is negative for one polarisation and positive for another, and that is the widest of several such stretches. But to count as hyperbolic it has to be larger in size than ε₂ in both, and no such range is 0.05 eV wide. Within that stretch it comes nearest at 3.67 eV, where ε is 1.4 + 17i along a, −1.6 + 19i along b and −1.6 + 19i along c."]}, "run_times": {"this_property": ["r²SCAN single point with independent-particle optics (9 atoms, 384 k-points, 192-point k-mesh for the optics, 118 bands, k·p interpolation between the k-points): 1.8 min on 4 vCPUs (AMD EPYC)."]}}